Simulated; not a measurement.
{"film": "amorphous In–Sn–Zn oxide (In:Sn:Zn = 3:1:2)", "defect": "one added H", "series": "Added H atoms in amorphous In–Sn–Zn oxide (In:Sn:Zn = 3:1:2), from site to site", "method": "Plane-wave PAW DFT in our DFT code, at the one k-point (¼, ¼, ¼) and at the film's own fixed lattice. r²SCAN found the structures, with the middle of a smooth cutoff at 330 eV in the searches and then at 540 eV. HSE06, DD-PBE0 and HISS are single points at those structures, at 510 eV. DD-PBE0 has 1/ε∞ = 0.251 of exact exchange, by the film's calculated ε∞, and HISS is a double range-separated hybrid. An even number of electrons was relaxed without spin, and then tested for a lower magnetic state in r²SCAN, but in the hybrids only at saddles with a narrow gap. \"HSE06, relaxed\" is no single point, but has each structure converged again in HSE06. At each charge DFT relaxed starting structures about the site, and for a full shell that stayed there a learned potential proposed more. The lowest form at the site was taken, which needn't be the lowest in the cell. Where hops were searched, it then settled, step by step, into any lower minimum that it reaches with its electrons kept, either over less than 0.2 eV or, if that minimum is no hop away, by a way no higher than its lowest hop. Values are for the settled form unless they say otherwise. H was searched throughout one sphere, of radius 3.5 Å about an O, so its forms lie at different places. At +1 it's a hydroxyl. At −1 it was searched as H⁻ on metal, and separately as a hydroxyl beside two electrons that metals trap within 4.2 Å of the H, and a level takes the lower of those in each method unless it says otherwise. That second search mostly began by drawing two metals together as the O between them made way, or by making room for a lone pair on any Sn, Sb or Ge. It had no learned potential, hops or settling, so how fast its form arises is unknown, and charge 0 wasn't started from it. A formation energy has the Fermi level at the conduction edge, counts O from ½O₂ and H from ½H₂ at rest, and has Kumagai and Oba's correction for a charge's images. A level (q/q′) is the Fermi level at which those charges tie. Levels are counted from the same method's conduction edge in the perfect cell, with its atoms at rest, so a negative one is in the gap and a positive one in the band. That edge is at Γ, from a 2×2×2 mesh. Electrons that spread over more than a quarter of the atoms are the band's, and give no value. Atoms' shares and charges, lengths and harmonic wavenumbers are r²SCAN's. A free energy adds the ideal gas and three modes for each atom that comes or goes, and no other change in the film's vibrations or edges. To see whether the glass itself had relaxed, each full shell's form was undone, with any missing O put back in the best of up to 25 holes. A form one hop away wasn't, and may include such a gain. It's the end of one of the lowest few hops, and others may end lower. A metal counts as bonded to O and to H within 2.65 and 2.45 Å for In, 2.6 and 2.35 Å for Sn and 2.5 and 2.25 Å for Zn. A bond to O is broken or made if it passes that by 0.15 Å on both sides. Coordinates are in Å from the O, the vacant site, the H or the middle of two H.", "film's_making": "The film is modelled by 6 cubic and periodic cells of 145 atoms, with no surface and no hydrogen of their own. They're fully oxidised (In at +3, Sn at +4, Zn at +2), so no cation dopes them, and they have no carriers. A learned potential cooled each from a melt, at 30 K/ps from 1,900 to 700 K, at no pressure. Its cations began mixed at random, and cells so small can't show whether they would separate. r²SCAN relaxed the cells to zero pressure, though a cube keeps a shear stress, mostly of 1 to 2 GPa, and aged them: it put a vacancy (neutral, and +2) or a proton at each O, or a hydride beside each metal atom, relaxed, undid that and relaxed again, and kept forms that were over 0.04 eV lower with no O–O or metal–metal bond. A wider search can still find lower ones. A sputtered or ALD film isn't made so, and its structure may differ.", "known_errors": "A random sample of defects was repeated, across some tens of amorphous oxides of In or Sn with various other cations. At the same structures, 34 r²SCAN levels differed in VASP by 0.03 eV, and 70 formation energies by 0.05 (root mean squares; 2 and 4% of the gap). From each method's conduction edge, 136 levels lay on average 0.53 eV higher in r²SCAN than in the RPA with G₀W₀'s edge, and 0.38 higher in HSE06 (20 and 14% of G₀W₀'s gap). DD-PBE0's and HISS's differed from the RPA's by 2 and 4% of it (root mean squares), though their gaps are 19 and 23% wider. None of those was a one-electron level, or that of a hydroxyl's own search. At 16 sites in ten oxides with other cations than In, Ga and Zn, about 50% more starts were added to r²SCAN's search for a hydroxyl at −1. Fourteen kept their energy within 0.05 eV. One came out 0.09 eV higher, and one 0.74 lower, which lowers its level by about a third of r²SCAN's gap. The following tests are of the same methods in amorphous In–Ga–Zn oxides. At 34 sites r²SCAN's search was repeated with twice the effort and another seed. Of their 60 forms, 49 kept their energy within 0.05 eV. Seven came out lower, by up to 0.4 eV (about 30% of r²SCAN's gap), and four higher, by up to 0.75. Forms in five compositions were relaxed again in cells eight times as large, in r²SCAN at the lower cutoff and with no new search. Some bare vacancies then gave their electrons to the band, and fell by 0.4 to 1.5 eV (30% of r²SCAN's gap or more), so the small cell can hold forms that a film wouldn't. They were all three neutral ones whose filled level lay within 0.3 eV of the conduction edge, three of 13 from there to 0.7, and seven of nine at +1 within 0.6, but none of 13 deeper forms. With electrons kept at the defect, 39 levels moved by 0.05 eV (root mean square; 4% of that gap), and 81 formation energies by 0.06, but 20 others, in which more than five atoms move over 0.5 Å, by 0.18 (15%). Those tests were made before the hydroxyl was searched at −1. With about twice the starts its energy stayed within 0.05 eV at 17 of 24 sites, fell at six, by up to 0.3 eV (about 25% of r²SCAN's gap), and rose at one, by 0.4. A site then also starts from the whole cell's other minima, which lowered about one in eight, by a median of 0.3 eV and up to 1.2. Others may be missed by as much. In cells eight times as large, 20 forms with two electrons trapped beside one H were relaxed again too. Five of the nine whose filled level lay over r²SCAN's conduction edge or within 0.3 eV of it gave them to the band, but none of 11 deeper ones. With their electrons kept, their levels moved by 0.05 eV (root mean square; 3% of r²SCAN's gap). With the hydroxyl, 13 r²SCAN levels differed in VASP by 0.02 eV (2% of the gap), and 11 lay on average 0.57 eV over the RPA's, HSE06's 0.36 over, DD-PBE0's 0.04 under and HISS's 0.06 over (19, 12, 1 and 2% of G₀W₀'s gap). The correction for images puts its whole charge at the H, which by a model of two point charges lowers its level by about 0.02 eV.", "lab_check": "Nothing that this method gives for defects in this film has been checked against measurements. Against six measured amorphous oxides with Sn or Mg, HSE06's gaps were on average 31% too narrow, and HISS's and DD-PBE0's 12 and 15% off (root mean squares). What follows is of the same method in oxides of In, Ga and Zn alone. We found no measured thermodynamic level or formation energy of this defect in an amorphous film, so those and their trends with composition are unchecked. r²SCAN and HSE06 make H a shallow donor in crystalline ZnO, In₂O₃ and β-Ga₂O₃, as H or muonium is observed to be, while DD-PBE0 and HISS put its (+1/−1) level 0.3 eV under β-Ga₂O₃'s conduction edge. In dense amorphous InGaZnO₄ each method makes the lowest H⁺ stabler than the lowest H⁻ up to the conduction edge, in all eight cells, and in HSE06 no neutral atom was stable at any of 58 sites, as measured carriers and muons imply. A hydroxyl beside two trapped electrons, which was searched after that check, is stabler than the cell's lowest H⁺ at the edge in one of them in DD-PBE0 and HISS, and in none in r²SCAN or HSE06. With no bar set, H⁻'s filled level there (at the 50 or so sites where it stood out from the valence band) was on average 27% shallower in HSE06 than a measured state that grows with H but may be OH's, and 3 to 6% deeper in HISS and DD-PBE0. Five of hydrogen's harmonic wavenumbers in crystalline ZnO and In₂O₃ were 5.3% from measured ones in r²SCAN (root mean square, with the stretches' anharmonicity taken out), which just misses our bar of 5%. HSE06's gap of amorphous InGaZnO₄ is 21% under measured ones, and DD-PBE0's and HISS's are 8 to 9% over.", "cell": {"atoms": "In30 Sn10 Zn20 O85", "side_Å": 12.26, "film's_density_g/cm³": 6.55}, "site": "cell 1, site 113, an O that was chosen at random, apart from its cell's others", "cell's_gap_eV": {"r²SCAN": 1.01, "HSE06": 2.08, "DD-PBE0": 2.78, "HISS": 2.98, "HSE06, relaxed": 2.16}, "calculated_static_permittivity_in_the_correction": 14.7, "charges": [{"charge": "+1", "starting_structures": "55, of which 7 went to another place or bonding", "hydrogen_is": "a hydroxyl", "hydrogen": [{"nearest_O_Å": 0.978, "next_O_Å": 1.87, "between_those_O_Å": 2.8, "nearest_O's_metals": "Zn at 1.95 Å (4 O), In at 2.11 Å (6 O), Sn at 2.60 Å (6 O)", "Bader_charge_e": 0.61}], "from_the_chosen_site_Å": 2.79, "film's_change": {"furthest_move": "Zn by 1.06 Å", "move_over_0.5_Å": "2 Zn", "bonds_broken": "3 Zn–O", "bonds_made": "2 Zn–O"}, "atoms_within_3.5_Å_xyz": "H 0.00 0.00 0.00; O -0.29 -0.93 0.06; O 0.60 1.67 0.59; O -0.44 0.79 -2.08; Zn -1.32 1.64 0.91; Zn 0.92 -2.01 1.14; In -2.35 -1.41 0.18; Sn -0.40 -1.12 -2.53; O -2.73 0.77 -0.01; In 2.51 0.99 1.01; O 1.22 -2.02 -1.80; O 2.67 -1.16 0.74; O -1.32 0.96 2.77; Zn -2.44 1.03 -1.93; O -2.36 -1.15 -1.98; O 0.36 -1.64 2.97", "H's_wavenumbers_cm⁻¹": [3442, 1064, 727], "formation_energy_eV": {"r²SCAN": -1.29, "HSE06": -1.17, "DD-PBE0": -0.86, "HISS": -0.9, "HSE06, relaxed": -1.12}, "of_which_the_images'_correction_in_r²SCAN_eV": 0.11}, {"charge": "0", "searched_without": "any start from the hydroxyl beside trapped electrons, which with one electron may be a form too, and the lowest", "starting_structures": "2, of which 2 gave electrons to the conduction band", "no_form": "r²SCAN found none here, and the hybrids weren't tried."}, {"charge": "−1", "searched_as": "H⁻ on metal", "starting_structures": "45, of which 6 went to another place or bonding and 14 gave electrons to the conduction band", "hydrogen_is": "H on metal", "hydrogen": [{"nearest_O_Å": 2.623, "its_metals": "In at 1.81 Å (5 O)", "Bader_charge_e": -0.44}], "from_the_chosen_site_Å": 3.28, "film's_change": {"furthest_move": "O by 1.37 Å", "move_over_0.5_Å": "3 O", "bonds_broken": "1 In–O", "bonds_made": "1 In–O"}, "atoms_within_3.5_Å_xyz": "H 0.00 0.00 0.00; In -0.26 -0.81 -1.60; Zn -1.98 -0.18 1.70; O -2.21 1.32 0.52; O -0.58 -1.30 2.24; O 1.84 -0.37 -1.88; Zn 2.65 -0.64 -0.08; Zn 0.92 -0.16 2.61; O -0.33 1.32 -2.54; O -0.15 -2.84 -0.78; In 1.63 1.80 -1.80; In -0.74 2.73 1.14; O 0.81 1.82 2.32; Zn -0.51 -2.89 1.14; O 2.48 -0.90 1.87; O -2.35 -1.12 -1.98; O 0.99 3.14 -0.18; O 3.13 1.42 -0.32", "H's_wavenumbers_cm⁻¹": [1481, 604, 584], "highest_filled_Kohn–Sham_level_with_over_8%_on_H,_where_near_or_over_the_valence_edge_eV": {"r²SCAN": -0.77, "HSE06": -1.6, "DD-PBE0": -2.29, "HISS": -2.39, "HSE06, relaxed": -1.65}, "formation_energy_eV": {"r²SCAN": 1.71, "HSE06": 1.52, "DD-PBE0": 1.21, "HISS": 1.07, "HSE06, relaxed": 1.49}, "of_which_the_images'_correction_in_r²SCAN_eV": 0.08, "to_add_for_a_free_energy_eV": {"for its H, against 0.05 bar of H₂": {"100 °C": 0.28}}}, {"charge": "−1", "searched_as": "a hydroxyl beside two trapped electrons", "starting_structures": "129, of which 103 gave electrons to the conduction band, 5 went to another place or bonding and 4 trapped their charge elsewhere in the film. The structure given was relaxed from a minimum of another search in this cell", "hydrogen_is": "a hydroxyl", "hydrogen": [{"nearest_O_Å": 0.982, "next_O_Å": 1.86, "between_those_O_Å": 2.81, "nearest_O's_metals": "Zn at 1.95 Å (4 O), In at 2.14 Å (6 O), Sn at 2.51 Å (5 O)", "Bader_charge_e": 0.61}], "trapped_electrons": {"of_the_highest_filled_level": "Sn with 5 O has 21% (and gains 0.83 e), In with 5 O has 11% (and gains 0.25 e)", "closest_of_those_metals": "Sn–In at 3.01 Å, against 3.72 in the perfect film"}, "from_the_chosen_site_Å": 2.85, "film's_change": {"furthest_move": "O by 2.02 Å", "move_over_0.5_Å": "4 O and 4 Zn", "bonds_broken": "2 In–O, 1 Sn–O and 4 Zn–O", "bonds_made": "2 In–O and 6 Zn–O"}, "atoms_within_3.5_Å_xyz": "H 0.00 0.00 0.00; O -0.27 -0.94 -0.01; O 0.53 1.69 0.57; Zn -1.40 1.64 0.80; O -0.45 0.88 -2.16; Zn 0.93 -1.97 1.14; Sn -0.05 -1.07 -2.51; In -2.35 -1.44 0.00; In 2.49 1.07 0.89; O -2.78 0.76 -0.16; O 2.61 -1.09 0.63; O -1.36 1.04 2.68; O -2.18 -1.16 -2.13; Zn -2.40 0.97 -2.07; O 0.33 -1.60 2.92", "H's_wavenumbers_cm⁻¹": [3383, 1068, 781], "trapped_electrons'_Kohn–Sham_level_eV": {"r²SCAN": -0.32, "HSE06": -0.92, "DD-PBE0": -1.58, "HISS": -1.49, "HSE06, relaxed": -0.99}, "formation_energy_eV": {"r²SCAN": 0.28, "HSE06": 0.13, "DD-PBE0": -0.19, "HISS": -0.28, "HSE06, relaxed": 0.11}, "of_which_the_images'_correction_in_r²SCAN_eV": 0.03, "relaxed_at_+1,_in_r²SCAN_at_the_lower_cutoff": {"over_the_form_given_at_+1_eV": 0.76, "film's_furthest_atom_from_its_first_place_Å": 1.77}}], "level_(+1/−1)_from_the_conduction_edge_eV": {"r²SCAN": 0.78, "HSE06": 0.65, "DD-PBE0": 0.34, "HISS": 0.31, "HSE06, relaxed": 0.61}, "that_level_with_each_form_at_−1_eV": {"searched as H⁻ on metal": {"r²SCAN": 1.5, "HSE06": 1.34, "DD-PBE0": 1.04, "HISS": 0.99, "HSE06, relaxed": 1.3}, "searched as a hydroxyl beside two trapped electrons": {"r²SCAN": 0.78, "HSE06": 0.65, "DD-PBE0": 0.34, "HISS": 0.31, "HSE06, relaxed": 0.61}}, "stable_charge_at_the_conduction_edge,_before_any_hop": {"r²SCAN": "+1", "HSE06": "+1", "DD-PBE0": "+1", "HISS": "+1", "HSE06, relaxed": "+1"}, "those_methods_agree_on_it": true, "notes": ["In the second form at −1, the film doesn't go back once the defect is undone, but in r²SCAN stays 0.71 eV over where it began."], "note_on_the_runs": "A run of rough relaxations has up to four, with the time of all and the steps of the longest.", "run_times": ["rough r²SCAN relaxations of a search, in our DFT code, 68 runs (145 to 146 atoms): 50 to 1,455 s each on 4 vCPUs (AMD EPYC, Intel Xeon).", "relaxations with a learned potential, and not DFT, 2 runs (146 atoms): 3 to 6 s each on one shared H100.", "r²SCAN relaxation and single point, in our DFT code, 6 runs (145 to 146 atoms): 118 to 205 s each on 8 vCPUs (AMD EPYC, Intel Xeon).", "single points in HSE06, DD-PBE0, HISS, with the search for lower states, in our DFT code, 3 runs (145 to 146 atoms): 36 to 40 s each on one H100.", "HSE06 relaxation and single point, in our DFT code, 4 runs (145 to 146 atoms): 21 to 28 s each on one H100.", "r²SCAN force constants by finite differences, in our DFT code, 3 runs (146 atoms): 266 to 585 s each on 8 vCPUs (AMD EPYC, Intel Xeon).", "single points in HSE06, DD-PBE0, HISS, with the search for lower states, in our DFT code (146 atoms): 1,333 s on 16 vCPUs (Intel Xeon).", "the molecule H₂ in each method, in our DFT code (2 atoms): 128 s on 8 vCPUs (AMD EPYC).", "single points in r²SCAN, HSE06, DD-PBE0, HISS, with the search for lower states, in our DFT code (145 atoms): 95 s on one H100.", "single points in HSE06, with the search for lower states, in our DFT code (145 atoms): 32 s on one H100."]}